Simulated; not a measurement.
{"formula": "K6Cd2O5", "space_group": "Cm", "property": "spin–orbit splittings at the band edges", "method": {"name": "r²SCAN with spin–orbit coupling", "program": "dft", "known_error": "In our tests on 11 semiconductors with no atom heavier than tellurium, r²SCAN's split-off energies were typically 5% under the measured ones (in Carrier and Wei, arXiv:cond-mat/0403409), while its gaps are usually too narrow, and its spin splittings have had only one test against measurement (Sakano et al., arXiv:1205.3005)."}, "notes": ["The bands, and so the gap, were made self-consistent with spin–orbit coupling, with no atom moved.", "Coordinates of k are in the reciprocal axes of the conventional cell.", "The remaining notes are on the crystal's structure and ground state.", "The gap of an oxide of Zn, Cd, In or tetravalent Sn in r²SCAN is often half the real one."], "structure": {"cell": {"a": 6.81, "b": 12.227, "c": 6.863, "beta": 99.45}, "sites": [["K", "2a", 0, 0, 0], ["K", "2a", 0.3577, 0, 0.3712], ["K", "4b", 0.1451, 0.2711, 0.6593], ["K", "4b", 0.2177, 0.2694, 0.1546], ["Cd", "2a", 0.4571, 0, 0.8638], ["Cd", "2a", 0.9119, 0, 0.4781], ["O", "2a", 0.6968, 0, 0.6673], ["O", "4b", 0.0407, 0.1344, 0.3506], ["O", "4b", 0.395, 0.1587, 0.9139]], "relaxed_in": "r²SCAN", "starting_structure": "a calculated one from the Open Quantum Materials Database"}, "values": {"r²SCAN_gap_without_the_coupling_eV": 1.56, "r²SCAN_gap_with_the_coupling_eV": 1.56, "valence_top_at": "near k = (0.22, 0, −0.39)", "conduction_bottom_at": "Γ", "valence_spin_splitting_meV": 1, "conduction_spin_splitting_meV": 0, "conduction_spin_splitting_coefficient_α_eV_Å": "under 0.05"}, "ground_state": {"method": "r²SCAN", "program": "dft", "energy_above_hull_meV_per_atom": 59, "magnetic_order": "none"}, "notes_on_the_results": {"notes": ["Without the coupling, neither edge is a threefold level that lies clear of the other bands, so no split-off energy is given.", "Spins at the valence edge: the band's two branches lie within 1 meV of each other. The edge is a valley away from the k-points at which time reversal makes them meet, so it has no linear coefficient.", "Spins at the conduction edge: the band's two branches lie within 1 meV of each other. Near Γ they have no splitting that is linear in k, or one with a coefficient under 0.05 eV Å. The fit gives about 0.009, which is too small to be resolved here."]}, "run_times": {"this_property": ["r²SCAN+SOC single point with band energies (13 atoms, 36 k-points, with a search for the band edges over many further k-points): 77 s on 16 vCPUs (Intel Xeon)."]}}